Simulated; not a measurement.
{"formula": "Gd3Ni2", "space_group": "C2/m", "property": "optical response and colour of a metal", "method": {"name": "r²SCAN", "program": "dft", "known_error": "In our tests on 21 metals, its reflectance near 633 nm missed the measured one by 4 percentage points in the median, but by 19 to 28 in copper, TiN and AuAl₂, and in an earlier test by 38 in VN."}, "notes": ["The spectrum is that of independent particles, without local fields or spin–orbit coupling. The free electrons' damping isn't calculated, but taken as 0.1 eV. The transitions between bands are smeared by 0.1 eV, and their lifetimes, which would smooth peaks and dips, are left out.", "A reflectance is a flat surface's at normal incidence, and the colour is that of its mirror reflection in daylight. They and ε are means over polarisations. The film is free-standing and has that mean ε, and the sunlight is AM1.5G. The sphere is far smaller than the wavelength, and a value for a range is a mean over photon energy.", "These are the figures of the magnetic order that is given, and can change much with that order. The plasma energy and colour can be far off if the moments are false. r²SCAN misplaces the f levels of Gd, so the transitions from or to them are unreliable.", "The lowest plasmon is taken as the first energy at which ε₁ rises through zero with an ε₂ under 2, or under 5 if that zero is sharp. The strongest peak of energy loss can lie far higher. Over 8 eV ε₁ often grazes zero, so the plasmon can be many eV wide, and another zero could have counted. Its energy hasn't been tested against measurement.", "The remaining notes are on the crystal's structure and ground state.", "r²SCAN can choose the wrong magnetic order in a metal."], "caution": "The crystal's structure or ground state is in some doubt; see the notes after the results.", "values": {"unscreened_plasma_energy_of_free_electrons_eV": 2.62, "least_unscreened_plasma_energy_over_polarisations_eV": 2.17, "polarisation_of_plasmon_and_onset": "in the direction in which the crystal conducts best", "lowest_plasmon_eV": 12.85, "interband_onset_eV": null, "reflectance_percent": {"450 nm": 52, "550 nm": 52, "633 nm": 55, "650 nm": 56}, "permittivity_at_633_nm": {"ε1": -2.1, "ε2": 18}, "interband_ε2": {"0.5 eV": 67, "0.75 eV": 50, "1 eV": 31, "1.25 eV": 24, "1.5 eV": 23, "2 eV": 18, "3 eV": 12, "5 eV": 5.4}, "plasmonic_quality_−ε1/ε2_at_633_nm": 0.12, "colour_CIELAB": {"L*": 78, "a*": 1, "b*": 1, "C*": 1}, "sunlight_absorbed_by_an_opaque_piece_percent": 43, "daylight_through_a_10_nm_film_percent": 26, "width_of_hyperbolic_range_eV": 0.0, "absorption_of_a_small_sphere_in_water_um2_per_um3": {"400 to 700 nm": 18, "700 to 1350 nm": 5.8}, "mean_interband_ε2_from_800_to_2500_nm": 36}, "structure": {"cell": {"a": 13.396, "b": 3.721, "c": 9.722, "beta": 107.96}, "sites": [["Gd", "4i", 0.1005, 0, 0.1772], ["Gd", "4i", 0.357, 0, 0.1305], ["Gd", "4i", 0.3682, 0, 0.4992], ["Ni", "4i", 0.0371, 0, 0.6394], ["Ni", "4i", 0.2399, 0, 0.727]], "relaxed_in": "r²SCAN", "starting_structure": "a measured one from the Crystallography Open Database"}, "ground_state": {"method": "r²SCAN", "program": "dft", "energy_above_hull_meV_per_atom": 0, "magnetic_order": "ferromagnetic"}, "notes_on_the_results": {"notes": ["The free electrons' plasma energy is 2.62 eV (3.0 along b, 2.6 at 30° from a and 2.2 at 13° from c). The plasmon is given for light polarised in the direction in which the crystal conducts best. With the transitions between bands, the lowest plasmon lies at 12.85 eV, where that polarisation's ε₁ rises through zero and ε₂, with the free electrons' part, is 0.69.", "For light polarised in the direction in which the crystal conducts best, the ε₂ of the transitions between bands is already over 1 at 0.3 eV, the lowest energy that is looked at, so no onset is given. A clear window, in which it stays under 1 just above the plasmon, is looked for only where the plasmon lies under 5 eV.", "At 633 nm, by axis, ε is −4.6 + 18i at 36° from a, −3.8 + 17i along b and 2.2 + 19i at 18° from c. Depending on the polarisation, the reflectance runs from 51 to 57%, a contrast of 6 points.", "The absorption of a small sphere of it in water has no strong, clear peak between 0.5 and 5 eV, but rises to 93 μm² per μm³ by 5 eV. The sphere's plasmon needs ε₁ near −3.5 and a small ε₂.", "From 1.29 eV to 2.29 eV, ε₁ is negative for one polarisation and positive for another, and that is the widest of several such stretches. But to count as hyperbolic it has to be larger in size than ε₂ in both, and no such range is 0.05 eV wide. Within that stretch it comes nearest at 1.68 eV, where ε is −4.2 + 23i at 39° from a and 3.1 + 20i at 21° from c.", "The remaining notes are on the crystal's structure and ground state.", "Learned potentials relaxed some other structures of this formula and put them higher, and DFT didn't calculate them, so one may still be lower."]}, "run_times": {"this_property": ["r²SCAN single point with independent-particle optics (10 atoms, 640 k-points, 157 empty bands, spin-polarised): 2.4 h on 16 vCPUs (AMD EPYC)."]}}